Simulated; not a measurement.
{"formula": "Y2Pt3AuGa4", "space_group": "P-4m2", "property": "Bader charges", "method": {"name": "r²SCAN, with Bader's analysis of the density", "program": "our DFT code", "known_error": "In our tests on over 100 crystals, our DFT code's and VASP's mean charges of an element differed by 0.01 e in the median, and by about 0.3 e at most, in perchlorates, where our DFT code's match a calculation with all the electrons."}, "notes": ["Sites are numbered by element in the order of the structure's list, and are given only where an element's atoms differ by 0.05 e or more.", "A Bader charge is not an oxidation state: in a salt it's usually smaller, and in an alloy it also counts how the atoms share the space.", "Our own script averages the atoms' charges, and gives any maximum of the density on a bond between two like atoms of a non-metal or metalloid to those atoms.", "Electrons between the atoms, as in an electride, count as an atom's unless the density has a maximum there.", "The values leave out spin–orbit coupling."], "structure": {"cell": {"a": 4.226, "c": 10.459}, "sites": [["Y", "2g", 0, 0.5, 0.2583], ["Pt", "1a", 0, 0, 0], ["Pt", "2g", 0, 0.5, 0.6326], ["Au", "1b", 0.5, 0.5, 0], ["Ga", "1c", 0.5, 0.5, 0.5], ["Ga", "1d", 0, 0, 0.5], ["Ga", "2g", 0, 0.5, 0.8637]], "relaxed_in": "r²SCAN", "starting_structure": "a calculated one from the Alexandria database"}, "values": {"mean_charges_e": {"Y": 1.84, "Pt": -1.51, "Au": -0.84, "Ga": 0.42}, "charges_of_unlike_sites_e": {"Pt1": -1.07, "Pt2": -1.72}, "mean_basin_volumes_Å3": {"Y": 15.9, "Pt": 25.3, "Au": 22.6, "Ga": 14.1}}, "ground_state": {"method": "r²SCAN", "program": "our DFT code", "energy_above_hull_meV_per_atom": 26, "magnetic_order": "none"}, "run_times": {"this_property": ["Our DFT code, r²SCAN single point with Bader charges (10 atoms, 486 k-points): 47 s on 4 vCPUs (AMD EPYC)."]}}